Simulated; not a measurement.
{"formula": "RbAgIBr6", "space_group": "Imm2", "property": "electric field gradients and quadrupole couplings", "method": {"name": "r²SCAN+rVV10", "program": "dft", "known_error": "In our tests on 74 crystals, none a known magnet or with a U, 83 quadrupole couplings lay typically 10% from the measured ones, but small ones can be far off, and in four salts with nearly degenerate d orbitals Fe's Mössbauer splittings were mostly 1.6 to 3 times too large."}, "notes": ["The gradients are for atoms at rest. Vzz is the tensor's principal value of largest size. A coupling is the size of eQVzz/h, for the isotope's tabulated quadrupole moment Q (Stone, IAEA, INDC(NDS)-0833, 2021). A site's number counts its element's sites in the structure's order.", "Spin–orbit coupling is left out, which can move the gradients at and beside I. In our tests it moved some heavy elements' by next to nothing, and Bi's in Bi₂Se₃ by over half.", "The gradients are those of the magnetic state, whose order, uneven filling of the orbitals or slight distortion can give a site a gradient or an asymmetry that the structure's symmetry forbids. Where it makes a site's atoms differ, the largest is given. An NQR line leaves out the hyperfine field of that order, which would split it.", "The remaining notes are on the crystal's structure and ground state.", "r²SCAN+rVV10 can choose the wrong magnetic order, or give one to a crystal that really has none."], "caution": "Some of these results are doubtful; see the notes after them.", "structure": {"cell": {"a": 4.392, "b": 12.311, "c": 11.52}, "sites": [["Rb", "2a", 0, 0, 0], ["Ag", "2b", 0, 0.5, 0.1855], ["I", "2b", 0, 0.5, 0.8392], ["Br", "4d", 0, 0.3483, 0.6776], ["Br", "4d", 0, 0.3509, 0.0212], ["Br", "4d", 0, 0.3529, 0.3388]], "relaxed_in": "r²SCAN+rVV10", "starting_structure": "a calculated one from the Alexandria database"}, "values": {"sites": {"Rb": {"Vzz_1e21_V_per_m2": -1.02, "asymmetry": 0.74, "isotope": "87Rb", "quadrupole_coupling_size_MHz": 3.3, "highest_NQR_line_MHz": 1.79}, "Ag": {"Vzz_1e21_V_per_m2": 4.52, "asymmetry": 0.04}, "I": {"Vzz_1e21_V_per_m2": -151, "asymmetry": 0.03, "isotope": "127I", "quadrupole_coupling_size_MHz": 2514, "highest_NQR_line_MHz": 754}, "Br1": {"Vzz_1e21_V_per_m2": 62.8, "asymmetry": 0.07, "Vzz_axis": "towards a neighbouring I", "isotope": "79Br", "quadrupole_coupling_size_MHz": 468, "highest_NQR_line_MHz": 234}, "Br2": {"Vzz_1e21_V_per_m2": -35.0, "asymmetry": 0.86, "Vzz_axis": "along a", "isotope": "79Br", "quadrupole_coupling_size_MHz": 261, "highest_NQR_line_MHz": 146}, "Br3": {"Vzz_1e21_V_per_m2": 42.7, "asymmetry": 0.03, "Vzz_axis": "towards a neighbouring Ag", "isotope": "79Br", "quadrupole_coupling_size_MHz": 318, "highest_NQR_line_MHz": 159}}}, "ground_state": {"method": "r²SCAN+rVV10", "program": "dft", "energy_above_hull_meV_per_atom": 78, "magnetic_order": "antiferromagnetic", "kind_of_order_is_decided_in_this_method": false}, "notes_on_the_results": {"notes": ["By Löwdin's projections, Br1's p orbital along the axis of Vzz holds 1.39 electrons, and the two across it 1.95 each on average; Br2's p orbital along the axis of Vzz holds 1.98 electrons, and the two across it 1.67 each on average; Br3's p orbital along the axis of Vzz holds 1.60 electrons, and the two across it 1.95 each on average. These counts move charge from anions to cations, so they compare only between sites with like neighbours, and to about 0.03 electron. In our tests such counts followed large changes of a gradient, but not always those of about 10%.", "Where the asymmetry is near 1, Vzz's sign and axis say little.", "The remaining notes are on the crystal's structure and ground state.", "The crystal's relaxation began in space group C2 with 9 atoms in the primitive cell, and ended within 0.03 Å of the higher symmetry of space group Imm2.", "In r²SCAN+rVV10, a gap as narrow as this crystal's is often half the real one, or less."]}, "run_times": {"this_property": ["r²SCAN+rVV10 single point with electric field gradients (18 atoms, 144 k-points, spin-polarised): 2.4 min on 16 vCPUs (Intel Xeon).", "r²SCAN+rVV10 single point (18 atoms, 144 k-points, spin-polarised): 3.0 min on 16 vCPUs (Intel Xeon).", "Together these used 87 vCPU-minutes."]}}